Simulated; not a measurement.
{"formula": "Co2Ni5Ir", "space_group": "Immm", "property": "orbital make-up of the electronic states", "method": {"name": "r²SCAN, with Löwdin's projections of the states", "program": "our DFT code", "known_error": "In our tests on 61 crystals, our DFT code and VASP agreed within 0.05 eV on a centre and 1 point on a share nine times in ten, but another choice of orbitals often changes a share by 10 to 60% of itself, and typically moves a centre by 0.1 eV, or by 0.3 for an early metal's d and 0.7 for a metal's p."}, "notes": ["Our DFT code projects the states on free atoms' orbitals, made orthogonal by Löwdin's method, and our own script averages over energy, so counts and shares are approximate.", "A shell's centre is the mean energy of the middle 80% of its filled states, over all its element's atoms, and its marks are the means around their 10% and 90% points. Its count includes its share of the bonds, so a formally empty shell has one too.", "Energies are from the Fermi level, and states are counted down to −12 eV. A shell may have gaps between its marks, so its centre is a mean and needn't be a level. Weight in a distant band can pull a mark far out, and the centre too.", "Densities of states are of both spins, and are converged to about 5%, except beside narrow peaks and in dips. Those at the Fermi level are averaged over about 0.1 eV, so beside a steep edge they take in its tail.", "The rest of the states lies in shells that aren't named, such as most elements' outer s, or in no orbital, as between the atoms. Most metals' empty p shells aren't projected on, so their neighbours' counts and shares take in part of that weight.", "These states are calculated without spin–orbit coupling, which would split Ir 5d.", "The remaining notes are on the crystal's structure and ground state.", "r²SCAN puts the magnetic metals Cr, Fe and Co too low in energy beside many of their compounds, so one that has been made can seem unstable, most of all where that element is among its competing phases.", "r²SCAN can give a metal moments that are too large, or that the real one lacks, and can choose the wrong order."], "values": {"filled_shells": {"Co 3d": {"electrons_per_atom": 7.7, "centre_eV": -3.03, "lower_mark_eV": -5.1, "upper_mark_eV": -0.9}, "Ni 3d": {"electrons_per_atom": 8.8, "centre_eV": -2.36, "lower_mark_eV": -4.4, "upper_mark_eV": -0.8}, "Ir 5d": {"electrons_per_atom": 8.0, "centre_eV": -3.66, "lower_mark_eV": -6.2, "upper_mark_eV": -0.8}}, "states_at_the_fermi_level_per_eV_per_atom": 1.12, "mean_states_per_eV_per_atom_in_ranges_from_the_fermi_level": {"−1.5 to 0 eV": 1.5, "−0.3 to 0 eV": 1.12, "0 to 0.3 eV": 1.1, "0 to 1.5 eV": 0.87}, "shares_at_the_fermi_level_percent": {"Ni 3d": 57, "Co 3d": 22, "Ir 5d": 14, "the rest": 7}, "states_at_the_fermi_level_per_eV_per_atom_of_its_element": {"Co 3d": 0.98, "Ni 3d": 1.01, "Ir 5d": 1.22}}, "structure": {"cell": {"a": 2.492, "b": 7.691, "c": 9.347}, "sites": [["Co", "4i", 0, 0, 0.2542], ["Ni", "2a", 0, 0, 0], ["Ni", "8l", 0, 0.27, 0.3706], ["Ir", "2d", 0.5, 0, 0.5]], "relaxed_in": "r²SCAN", "starting_structure": "a calculated one from the Alexandria database"}, "ground_state": {"method": "r²SCAN", "program": "our DFT code", "energy_above_hull_meV_per_atom": 92, "magnetic_order": "ferromagnetic"}, "notes_on_the_results": {"notes": ["Within 1.5 eV of the Fermi level the density of states, per eV and atom and averaged over about 0.1 eV, is highest (2.79) at the lower end of that range. Within 1.5 eV of the Fermi level it is lowest (0.36) at the upper end of that range."]}, "run_times": {"this_property": ["Our DFT code, r²SCAN single point with density of states (8 atoms, 15×15×15 k-mesh, 27×27×27 k-mesh for the density of states, spin-polarised): 46 min on 16 vCPUs (Intel Xeon)."]}}